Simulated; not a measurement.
{"formula": "Ca3(PO4)2", "space_group": "R-3m", "property": "point defect", "of": {"defect": "Cl on O's site", "site": ["O", "18h", 0.1602, 0.8398, 0.567]}, "method": {"name": "r²SCAN supercell at one k-point, searched from several starting structures in PBEsol, corrected for its size, and set against HSE06's band edges", "program": "VASP 6.6.1, with our DFT code for the band edges and the permittivity, and pydefect 0.10.1 for the correction"}, "notes": ["Charges from +1 to −1 were calculated, in a supercell of 78 atoms whose images lie 10.1 Å apart. There, at one mean-value k-point, away from Γ, VASP relaxed twelve defect structures with PBEsol, and then, with r²SCAN, the best at each charge that the defect held. A relaxation stops, often at its first step in the second functional, once it is predicted to gain under 4 meV more in the first or 8 meV in the second, and that gain is counted. One that runs out of steps may have up to 50 meV left. The size correction (after Kumagai and Oba) uses a static permittivity of 9 to 35 by axis. Of two sites it is on the one that is lowest at a charge of +1, by 0.13 eV in PBEsol. Its other charges were started only there, and on another site its levels may differ.", "The remaining notes are on the crystal's structure and ground state.", "The measured crystal that matches it was made under high pressure, and may be only metastable at normal pressure.", "A real form can lie above another if it is made at high pressure or temperature. DFT can also misrank two forms, as r²SCAN puts rutile above anatase, and hcp Co above bcc.", "The gap in r²SCAN is typically 20 to 30% too narrow, by our tests."], "caution": "Some of these results are doubtful; see the notes after them.", "values": {"host_band_gap_eV": 7.48, "stable_charges": [1, -1], "transition_levels": [{"charges": "+1/-1", "above_valence_band_eV": 4.85, "below_conduction_band_eV": 2.63}], "formation_energy_with_fermi_level_at_valence_band_top_eV": {"+1": 0.18, "0": 5.64, "-1": 9.88}, "formation_energy_with_fermi_level_in_mid_gap_eV": 3.92, "growth_for_these_energies": {"favours_the_defect": "most", "chemical_potentials_from_elements_at_0_K_eV": {"Cl": -3.15, "O": -3.58}, "in_equilibrium_with": ["elemental P", "solid Ca₂P₂O₇", "solid Ca₅(PO₄)₃Cl"]}}, "structure": {"cell": {"a": 5.245, "c": 18.638}, "sites": [["Ca", "3a", 0, 0, 0], ["Ca", "6c", 0, 0, 0.2032], ["P", "6c", 0, 0, 0.4051], ["O", "6c", 0, 0, 0.3233], ["O", "18h", 0.1602, 0.8398, 0.567]], "relaxed_in": "r²SCAN", "starting_structure": "a measured one from the Crystallography Open Database"}, "ground_state": {"method": "r²SCAN", "program": "our DFT code", "energy_above_hull_meV_per_atom": 15, "magnetic_order": "none"}, "notes_on_the_results": {"notes": ["Aligned by the mean electrostatic potential, HSE06's valence-band top lies 0.82 eV below r²SCAN's, and its conduction-band bottom 0.34 eV above r²SCAN's, whose gap is 6.32 eV with the supercell's settings. Unless it is said below, a deep level stays put while those edges move, so its depth changes by that edge's shift.", "The level (+1/−1) takes more than one electron at once (negative U), and there the charge 0 lies 0.61 eV higher.", "At a charge of +1, it has 1 P at 2.05 Å and 4 Ca at 2.69 to 2.90 Å, where O had 1 P at 1.55 Å and 4 Ca at 2.43 to 2.68 Å. At a charge of −1, it has 4 Ca at 2.56 to 2.73 Å, 6 O at 2.69 to 3.10 Å and 1 P at 2.88 Å, where O had 1 P at 1.55 Å, 4 Ca at 2.43 to 2.68 Å and 6 O at 2.51 to 2.89 Å, and lies 0.4 Å off the site, and one P atom has moved 1.1 Å away from the defect's site.", "Cl₂ and O₂ are taken as no richer than at 1000 K and 1 bar, and all else is at 0 K. The supercell's shape and volume were held, and the strain around this Cl reaches its images, so the formation energies may be too high or too low.", "Only the nearest neighbours are listed, so longer bonds may be left out. HSE06 often makes so wide a gap too narrow, by a few tenths of an eV or, in the widest, by over 2 eV, so levels may lie further from one edge or both than is given, and one just inside the true gap may be missed. The edges' error also passes into the formation energies of charged states, and of those with a shallow or localised carrier.", "The remaining notes are on the crystal's structure and ground state.", "The crystal lies 15 meV per atom above another structure of this formula, one from the Materials Project in space group R3."], "on_the_method": {"known_error": "Twenty donors' levels were 0.15 eV from measured ones on average, but the seven deeper than 0.1 eV were 0.4 off and the worst 1.4; formation energies were 0.5 eV off for Schottky and Frenkel pairs, nearly all in halides, and a like calculation of neutral oxygen vacancies was 0.8 eV off."}}, "run_times": {"this_property": ["Our DFT code, r²SCAN single point (13 atoms, 108 k-points): 6 s on 4 vCPUs (Intel Xeon).", "Our DFT code, HSE06 single point with band energies (13 atoms, 36 k-points, bands at 1 k-point): 14 s on 16 vCPUs (AMD EPYC).", "Our DFT code, r²SCAN single point with band energies (13 atoms, 196 k-points, bands at 4 k-points): 7 s on 4 vCPUs (Intel Xeon).", "Our DFT code, r²SCAN DFPT Γ-point phonons, permittivity and Born charges with their ground state (13 atoms, 108 k-points, further k-points of its own for the field's response): 18 s on 16 vCPUs (AMD EPYC).", "pydefect, finite-size charge corrections, 11 runs: 2 to 3 s each on 4 vCPUs, summing to 26 s.", "Its runs, timed or not, include those on the perfect crystal, and any on an element, but not those behind its hull of competing phases."]}}